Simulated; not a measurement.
{"formula": "BiInSeS2", "space_group": "P2_1/m", "property": "Bader charges", "method": {"name": "r²SCAN+rVV10, with Bader's analysis of the density", "program": "our DFT code", "known_error": "In our tests on over 100 crystals, our DFT code's and VASP's mean charges of an element differed by 0.01 e in the median, and by about 0.3 e at most, in perchlorates, where our DFT code's match a calculation with all the electrons."}, "notes": ["Sites are numbered by element in the order of the structure's list, and are given only where an element's atoms differ by 0.05 e or more.", "A Bader charge is not an oxidation state: in a salt it's usually smaller, and in an alloy it also counts how the atoms share the space.", "Our own script averages the atoms' charges, and gives any maximum of the density on a bond between two like atoms of a non-metal or metalloid to those atoms.", "The values leave out spin–orbit coupling.", "The remaining notes are on the crystal's structure and ground state.", "Without spin–orbit coupling, the gap in r²SCAN+rVV10 of a compound of Pb, Bi or Po can be far wider than the real one, as it is in PbTe and Bi₂Te₃.", "With spin–orbit coupling a gap in r²SCAN+rVV10 is usually too narrow, so it needn't be nearer the real one than the gap without."], "structure": {"cell": {"a": 6.609, "b": 3.978, "c": 9.954, "beta": 92.11}, "sites": [["Bi", "2e", 0.1137, 0.25, 0.3564], ["In", "2e", 0.7354, 0.25, 0.9876], ["Se", "2e", 0.0738, 0.25, 0.8434], ["S", "2e", 0.4312, 0.25, 0.145], ["S", "2e", 0.7561, 0.25, 0.4747]], "relaxed_in": "r²SCAN+rVV10", "starting_structure": "a calculated one, made by putting other elements into a structure from the Materials Project or the Crystallography Open Database and relaxing it with the learned potential PET-OMat"}, "values": {"mean_charges_e": {"Bi": 1.31, "In": 1.33, "Se": -0.87, "S": -0.89}, "charges_of_unlike_sites_e": {"S1": -0.96, "S2": -0.82}, "mean_basin_volumes_Å3": {"Bi": 22.9, "In": 16.0, "Se": 30.0, "S": 30.7}}, "ground_state": {"method": "r²SCAN+rVV10", "program": "our DFT code", "energy_above_hull_meV_per_atom": 46, "magnetic_order": "none"}, "run_times": {"this_property": ["Our DFT code, r²SCAN+rVV10 single point with Bader charges (10 atoms, 150 k-points): 12 s on 16 vCPUs (AMD EPYC)."]}}